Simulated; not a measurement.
{"formula": "LiTl2AgS4", "space_group": "I-4", "property": "spin–orbit splittings at the band edges", "method": {"name": "r²SCAN with spin–orbit coupling", "program": "dft", "known_error": "In our tests on 11 semiconductors with no atom heavier than tellurium, r²SCAN's split-off energies were typically 5% under the measured ones (in Carrier and Wei, arXiv:cond-mat/0403409), while its gaps are usually too narrow, and its spin splittings have had only one test against measurement (Sakano et al., arXiv:1205.3005)."}, "notes": ["The bands, and so the gap, were made self-consistent with spin–orbit coupling, with no atom moved.", "The remaining notes are on the crystal's structure and ground state.", "r²SCAN+rVV10 puts Cu's and Ag's filled d levels too high, so such a compound's gap is typically 0.6 to 1.1 eV too narrow, and can close."], "caution": "Some of these results are doubtful; see the notes after them.", "values": {"r²SCAN_gap_without_the_coupling_eV": 0.68, "r²SCAN_gap_with_the_coupling_eV": 0.67, "valence_top_at": "Γ", "conduction_bottom_at": "Γ", "valence_spin_splitting_meV": 0, "valence_spin_splitting_coefficient_α_eV_Å": 0.14, "conduction_spin_splitting_meV": 0, "conduction_spin_splitting_coefficient_α_eV_Å": "under 0.05"}, "structure": {"cell": {"a": 5.807, "c": 11.531}, "sites": [["Li", "2a", 0, 0, 0], ["Tl", "2b", 0, 0, 0.5], ["Tl", "2c", 0, 0.5, 0.25], ["Ag", "2d", 0, 0.5, 0.75], ["S", "8g", 0.239, 0.2417, 0.8788]], "relaxed_in": "r²SCAN+rVV10", "starting_structure": "a calculated one from the Open Quantum Materials Database"}, "ground_state": {"method": "r²SCAN+rVV10", "program": "dft", "energy_above_hull_meV_per_atom": 12, "magnetic_order": "none"}, "notes_on_the_results": {"notes": ["r²SCAN's gap with the coupling, 0.67 eV, is well under HSE06's with spin–orbit coupling, 1.29, which can make the spin splittings many times too large.", "Without the coupling, the valence edge at Γ has three levels within 46 meV. With it, the second pair of levels there lies 25 meV lower than the first, and the third 62 meV lower. The closest fit to one threefold level has a split-off energy of 31 meV, with the reverse of the coupling's sign in p orbitals. That doesn't count as a value, since unrelated levels can fit so small an energy by chance.", "Without the coupling, the conduction edge isn't a threefold level that lies clear of the other bands, so it gets no split-off energy.", "Spins at the valence edge: the band's two branches lie within 1 meV of each other. Near Γ they part by 2αk, with a linear coefficient α of 0.14 eV Å across [0 0 1] and next to nothing along it. The two branches carry next to no spin. What they have is about 5% of a full spin, and its share on one axis, 50%, doesn't count.", "Spins at the conduction edge: the band's two branches lie within 1 meV of each other. Near Γ they have no splitting that is linear in k, or one with a coefficient under 0.05 eV Å. The fit gives about 0.019, which is too small to be resolved here."]}, "run_times": {"this_property": ["r²SCAN single point, 2 runs (8 atoms): 6 s (4×4×4 k-mesh) and 8 s (200 k-points) on 4 vCPUs (Intel Xeon).", "r²SCAN single point with band energies, 2 runs (8 atoms, 128 k-points): 12 s (bands at 3 k-points) and 31 s (bands at 97 k-points) on 4 vCPUs (Intel Xeon).", "r²SCAN+SOC single point with band energies (8 atoms, 75 k-points, with a search for the band edges over many further k-points): 12 s on 16 vCPUs (Intel Xeon).", "Together these used 7.0 vCPU-minutes."]}}